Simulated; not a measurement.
{"formula": "CsTcBr6", "space_group": "C2/m", "property": "plasma frequency and Fermi velocity", "method": {"name": "r²SCAN+rVV10", "program": "The DFT code and BoltzTraP2 26.3.1", "known_error": "In our tests on 28 metals, its plasma frequencies missed the measured ones by 13% in the median and were mostly too high, most of all in the magnets Fe and FeSn, at 1.7 and 2.6 times the measured."}, "notes": ["BoltzTraP2 interpolated the bands from 582 irreducible k-points. The sums over the Fermi surface are at 300 K, without spin–orbit coupling. The plasma frequency is Drude's, unscreened. All electrons are taken to have one mean free path λ, which isn't calculated. Correlations that make electrons heavier are left out.", "These are the figures of the magnetic order that is given, and can change much with that order.", "The remaining notes are on the crystal's structure and ground state.", "Without a U, r²SCAN+rVV10 can turn an insulating oxide or halide with moments into a metal.", "r²SCAN+rVV10 can give a metal moments that are too large, or that the real one lacks, and can choose the wrong order."], "structure": {"cell": {"a": 10.857, "b": 6.996, "c": 8.914, "beta": 126.31}, "sites": [["Cs", "2a", 0, 0, 0], ["Tc", "2d", 0, 0.5, 0.5], ["Br", "4i", 0.2812, 0, 0.5212], ["Br", "8j", 0.1294, 0.2488, 0.7465]], "relaxed_in": "r²SCAN+rVV10", "starting_structure": "a calculated one from the Alexandria database"}, "values": {"plasma_frequency_eV": 1.14, "rms_fermi_velocity_1e5_m_per_s": 1.75, "resistivity_times_mean_free_path_1e-16_ohm_m2": 75.4, "lowest_plasma_frequency_eV": 0.52, "highest_plasma_frequency_eV": 1.62, "resistivity_times_mean_free_path_along_best_axis_1e-16_ohm_m2": 39.5, "resistivity_times_mean_free_path_along_worst_axis_1e-16_ohm_m2": 307, "spin_polarisation_of_current_percent": 6}, "ground_state": {"method": "r²SCAN+rVV10", "program": "dft", "energy_above_hull_meV_per_atom": 97, "magnetic_order": "ferromagnetic"}, "notes_on_the_results": {"notes": ["The plasma frequency is 1.62 eV along b, 0.98 at 5° from the normal to the ab plane and 0.52 at 5° from a, with a root mean square of 1.14.", "The resistivity times λ is 39.5 × 10⁻¹⁶ Ω m² along b, 89.2 at 8° from the normal to the ab plane and 307 at 8° from a, with a harmonic mean of 75.4.", "The mean plasma frequency is 0.83 eV for the majority spin and 0.78 eV for the minority spin, which add in squares. In these sums the two spins have 0.40 and 0.15 states per eV and atom, with root-mean-square velocities of 1.49 and 2.28 × 10⁵ m/s. With one relaxation time, the current's spin polarisation is 6%, in favour of the majority spin."]}, "run_times": {"this_property": ["r²SCAN+rVV10 single point with band energies, 5 runs (8 atoms, 384 k-points, spin-polarised): from 23 s (bands at 88 k-points) to 71 s (bands at 320 k-points) on 16 vCPUs (Intel Xeon), summing to 3.2 min.", "BoltzTraP2, band interpolation and Boltzmann transport, 3 runs (8 atoms, 9 bands): from 2 s (88 irreducible k-points) to 3 s (582 irreducible k-points) on 4 vCPUs (AMD EPYC), summing to 7 s.", "Together these used 52 vCPU-minutes."]}}